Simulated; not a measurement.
{"formula": "Y4MgRu2Ag", "space_group": "R-3m", "property": "Bader charges", "method": {"name": "r²SCAN, with Bader's analysis of the density", "program": "our DFT code", "known_error": "In our tests on over 100 crystals, our DFT code's and VASP's mean charges of an element differed by 0.01 e in the median, and by about 0.3 e at most, in perchlorates, where our DFT code's match a calculation with all the electrons."}, "notes": ["Sites are numbered by element in the order of the structure's list, and are given only where an element's atoms differ by 0.05 e or more.", "A Bader charge is not an oxidation state: in a salt it's usually smaller, and in an alloy it also counts how the atoms share the space.", "Our own script averages the atoms' charges, and gives any maximum of the density on a bond between two like atoms of a non-metal or metalloid to those atoms.", "Electrons between the atoms, as in an electride, count as an atom's unless the density has a maximum there."], "structure": {"cell": {"a": 4.982, "c": 24.435}, "sites": [["Y", "6c", 0, 0, 0.1269], ["Y", "6c", 0, 0, 0.3769], ["Mg", "3a", 0, 0, 0], ["Ru", "6c", 0, 0, 0.2523], ["Ag", "3b", 0, 0, 0.5]], "relaxed_in": "r²SCAN", "starting_structure": "a calculated one from the Alexandria database"}, "values": {"mean_charges_e": {"Y": 1.44, "Mg": 1.04, "Ru": -2.76, "Ag": -1.3}, "charges_of_unlike_sites_e": {"Y1": 1.5, "Y2": 1.39}, "mean_basin_volumes_Å3": {"Y": 16.5, "Mg": 10.0, "Ru": 36.5, "Ag": 25.9}}, "ground_state": {"method": "r²SCAN", "program": "our DFT code", "energy_above_hull_meV_per_atom": 71, "magnetic_order": "none"}, "run_times": {"this_property": ["Our DFT code, r²SCAN single point with Bader charges (8 atoms, 500 k-points): 19 s on 4 vCPUs (AMD EPYC)."]}}